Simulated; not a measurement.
{"formula": "HfMn2Al5", "space_group": "I4/mmm", "property": "electric field gradients and quadrupole couplings", "method": {"name": "r²SCAN", "program": "dft", "known_error": "In our tests on 74 crystals, none a known magnet or with a U, 83 quadrupole couplings lay typically 10% from the measured ones, but small ones can be far off, and in four salts with nearly degenerate d orbitals Fe's Mössbauer splittings were mostly 1.6 to 3 times too large."}, "notes": ["The gradients are for atoms at rest. Vzz is the tensor's principal value of largest size. A coupling is the size of eQVzz/h, for the isotope's tabulated quadrupole moment Q (Stone, IAEA, INDC(NDS)-0833, 2021). A site's number counts its element's sites in the structure's order.", "Spin–orbit coupling is left out, which can move the gradients at and beside Hf. In our tests it moved some heavy elements' by next to nothing, and Bi's in Bi₂Se₃ by over half.", "The gradients are those of the magnetic state, whose order, uneven filling of the orbitals or slight distortion can give a site a gradient or an asymmetry that the structure's symmetry forbids. Where it makes a site's atoms differ, the largest is given. An NQR line leaves out the hyperfine field of that order, which would split it.", "The remaining notes are on the crystal's structure and ground state.", "r²SCAN can give a metal moments that are too large, or that the real one lacks, and can choose the wrong order."], "caution": "Some of these results are doubtful; see the notes after them.", "structure": {"cell": {"a": 3.957, "c": 15.503}, "sites": [["Hf", "2a", 0, 0, 0], ["Mn", "4e", 0, 0, 0.2431], ["Al", "2b", 0, 0, 0.5], ["Al", "8g", 0, 0.5, 0.1375]], "relaxed_in": "r²SCAN", "starting_structure": "a calculated one from the Open Quantum Materials Database"}, "values": {"sites": {"Hf": {"Vzz_1e21_V_per_m2": -1.29, "asymmetry": 0.0, "isotope": "177Hf", "quadrupole_coupling_size_MHz": 105, "highest_NQR_line_MHz": 22.5}, "Mn": {"Vzz_1e21_V_per_m2": 3.14, "asymmetry": 0.0, "isotope": "55Mn", "quadrupole_coupling_size_MHz": 25.0, "highest_NQR_line_MHz": 7.51}, "Al1": {"Vzz_1e21_V_per_m2": 3.07, "asymmetry": 0.0, "Vzz_axis": "along c", "isotope": "27Al", "quadrupole_coupling_size_MHz": 10.9, "highest_NQR_line_MHz": 3.26}, "Al2": {"Vzz_1e21_V_per_m2": 1.69, "asymmetry": 0.11, "Vzz_axis": "at right angles to c", "isotope": "27Al", "quadrupole_coupling_size_MHz": 5.99, "highest_NQR_line_MHz": 1.79}}}, "ground_state": {"method": "r²SCAN", "program": "dft", "energy_above_hull_meV_per_atom": 0, "magnetic_order": "ferromagnetic"}, "notes_on_the_results": {"notes": ["By Löwdin's projections, Al1's p orbital along the axis of Vzz holds 0.59 electrons, and the two across it 0.77 each on average; Al2's p orbital along the axis of Vzz holds 0.72 electrons, and the two across it 0.83 each on average. These counts move charge from anions to cations, so they compare only between sites with like neighbours, and to about 0.03 electron. In our tests an imbalance of under 0.2 electron followed the gradient poorly.", "At Hf and Mn, a coarser mesh of k-points may change the gradient by up to a quarter, or by 0.04 × 10²¹ V/m² where it is small."]}, "run_times": {"this_property": ["r²SCAN single point with electric field gradients, 2 runs (8 atoms, spin-polarised): 22 s (1,600 k-points) and 49 s (3,456 k-points) on 16 vCPUs (AMD EPYC).", "r²SCAN single point (8 atoms, 784 k-points, spin-polarised): 46 s on 4 vCPUs (AMD EPYC).", "Together these used 22 vCPU-minutes."]}}